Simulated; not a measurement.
{"series": "Guests put into the same voids of amorphous MoN, in which only the guest changes", "guest": "Ge", "host": "amorphous MoN", "what": "One extra Ge atom, put in turn into each cell's roomiest void and the roomiest that lies 4.5 Å or more from that, and the lowest way that was found out of the place in which it comes to rest. That can be the site of a host atom, which it has pushed away. These are single hops, often uphill or with neighbours moving too, and not a path across the film.", "method": "Plane-wave PAW DFT in our DFT code, in neutral cells at the host's own lattice, with a Gaussian smearing of 0.1 eV and no vibrational terms. r²SCAN relaxed the atoms to about 0.025 eV/Å, and ran climbing-image elastic bands to 0.06, at the one k-point (¼, ¼, ¼) and without the program's default test that a top has only one unstable direction. Its energies are single points with a search for lower electronic states, on a shifted 2×2×2 mesh, with a smooth cutoff centred on 510 eV, and are extrapolated to no smearing. PBEsol and RPBE have the same structures, scaled to the host's volume in that functional, with no relaxation or search of their own, so a very low barrier can come out negative. They start from r²SCAN's state, or for a foreign guest from V to Ni afresh, with a moment on it.", "search": "The learned potential PET-MAD-S 1.6 let the guest fall, up to six times, to any lower state that it found within 2 Å or behind a barrier under 0.3 eV. It then pulled it in up to 16 directions until it rested in a well 2 Å or more away, and relaxed up to six of those paths. r²SCAN ran up to four of the lowest. From r²SCAN's start, another learned potential then made bands to up to 32 points around the guest, and r²SCAN ran up to three of the lowest. Where r²SCAN met a lower start, both searches proposed again from there, for up to six rounds in all. r²SCAN's lowest band from the last start that moves the guest 1.8 Å or more is given, with any that ends in a well preferred.", "definitions": "The solution energy is the cell's with the guest, less the host's and that of an atom of the guest's element. Where the host relaxed to a lower state once the guest was taken out, that state is the reference (host_settled_by_eV). The barrier is the path's top over its start, and the top over the element is the sum of those two. Any settling of the glass along the path counts in its top and end. Where the guest's resting place includes the chief moves of a still lower state, which the same cell reached once a guest was taken out in another run, that one is the reference (host_settled_in_another_run_by_eV). An element's reference is its crystal, relaxed in each functional: diamond-type Ge. A rate is (kT/h) exp(−barrier/kT), with that prefactor assumed, for a guest that is already at the start. It ignores the hop back, and so is no rate of diffusion. Neighbours lie within 0.45 Å of the sum of the two covalent radii. Charges and volumes are Bader's, and are null where the program warned of unstable basins at or beside the guest, and for Be, whose charges proved erratic. Moments are Hirshfeld's, and in a host that is otherwise no magnet a small one on the cell alone may be an artefact. atoms_near lists those within 3.6 Å of the guest, by their x, y and z from it in Å. band is at the one k-point, and gives each image's distance of the guest from its start in Å, and its energy in eV. Of the other bands, an unfinished one was usually stopped as too high, so its top is no saddle, and one to no well ends under 0.05 eV below its top. band's_warnings are the program's own codes. estimated_change_at_a_relaxed_volume_eV comes from the pressures and the bulk modulus, and isn't included in any value.", "lab_check": "This missed its check. It rests on three loose measurements of Cu's activation energy, with a mark of 25% on average. The last probably includes the energy of solution, and our mean top over the element is 58% under it. We found no value that we could use for amorphous Ta–N, Ta–Si–N, Ti–Si–N, W–N or a carbide. In 32 scored cases in metallic glasses the same barrier was on average 53% off, and too low in all. So these single hops' barriers and rates shouldn't be taken for those of long-range diffusion. No solution energy was checked.", "known_errors": "Sites differ, so in nitrides and carbides a case's mean solution energy has a standard error of about 0.24 eV (34% of its typical size), and its mean barrier one of 0.23 eV (18%). In other hosts those are 0.16 eV (26%) and 0.18 eV (16%). A missed path leaves a barrier too high, and a missed site leaves a solution energy too high and usually its barrier too low. A settling of the glass that no run exposed counts as binding, and leaves a solution energy too low. The later rounds of the search lowered the first round's top by over 0.1 eV in 161 of 791 voids. In 5% of hops the motion across the top is chiefly the host's, so the barrier of the guest's own step may differ. In 15 cases, a search twice as hard from another seed moved 90 solution energies by a mean of 0.24 eV (31% of their mean size): 22 down and 14 up by over 0.1 eV, and at worst by 2.0. It moved 88 barriers by a mean of 0.29 eV (22% of their mean size): 22 down and 24 up by over 0.1 eV, and at worst by 2.5. It moved those 15 cases' mean barriers by a mean of 0.16 eV (12% of their mean size). Going from the one k-point to the mesh moved 1309 barriers of voids and vacancies by a mean of 0.05 eV (5% of their mean size), and a 3×3×3 mesh then moved 16 voids' barriers by a mean of 0.02 eV (1% of their mean size). VASP's r²SCAN, on the same structures, differed from 23 barriers by a mean of 0.005 eV (0.5% of their mean size). The test of a top's order left 13 voids' barriers unchanged, 12 of them in metallic glasses. Three more, in trial cells of nitrides, gave no comparison, as the repeat found a lower start. No larger cell was tried.", "the_host": {"cells": "3 periodic cells with no surface, chosen from four or five for a low energy and no strong Bragg peak, though so small a cell can be partly ordered or demixed. Learned potentials quenched them from the melt (NEP89, under 1 GPa, at about 400 K/ps; PET-MAD-S 1.6 at about 200 K/ps), with springs to keep hot anions from pairing. The learned PET-MAD-S 1.6 annealed each briefly and kept whichever of 430 or more local disturbances, swaps of unlike atoms among them, lowered it, and r²SCAN relaxed it to about zero stress. Such a glass can still settle further, and a deposited film can be more porous, less pure or crystalline.", "atoms_in_a_cell": {"Mo": 56, "N": 56}, "in_r²SCAN_without_spin": {"density_g_cm3": 7.95, "one_cell's_rough_bulk_modulus_GPa": 240, "states_at_the_Fermi_level_per_eV_and_atom": 0.39, "mean_Bader_charges_e": {"Mo": 1.4, "N": -1.4}}}, "over_the_voids": {"barrier_eV": {"count": 6, "r²SCAN's_range": [0.71], "r²SCAN's_standard_error": 0.23, "methods'_agreement_beyond_0.05_eV": {"on_each_member's_sign": {"agree": 6, "disagree": 0}, "on_each_pair's_order": {"agree": 15, "disagree": 0}}}}, "voids": [{"cell": 1, "barrier_eV": {"PBEsol": 1.35, "RPBE": 1.37}, "end_over_start_eV": {"PBEsol": 1.13, "RPBE": 1.29}, "log10_of_the_hop's_rate_per_s": {"100 °C": {"r²SCAN": -9.0, "PBEsol": -5.3, "RPBE": -5.7, "spread": 3.7}, "400 °C": {"r²SCAN": 1.0, "PBEsol": 3.0, "RPBE": 2.9, "spread": 2.0}}, "in_r²SCAN": {"start's_distance_from_the_void_Å": 0.8, "at_the_start": {"neighbours": {"Mo": {"count": 5, "shortest_Å": 2.44, "mean_Å": 2.93}, "N": {"count": 2, "shortest_Å": 1.85, "mean_Å": 1.87}}, "charge_e": 1.26, "volume_Å³": 11.7, "moment_μB": 0.0}, "host_atoms_displaced_over_1_Å_at_the_start": {}, "rise_in_the_cell's_pressure_on_insertion_GPa": 0.73, "estimated_change_at_a_relaxed_volume_eV": {"solution_energy": -0.01, "barrier": 0.01}, "at_the_top": {"neighbours": {"Mo": {"count": 6, "shortest_Å": 2.44, "mean_Å": 2.75}, "N": {"count": 2, "shortest_Å": 1.78, "mean_Å": 2.01}}, "charge_e": 0.7, "volume_Å³": 12.8, "moment_μB": 0.0}, "moving_most_across_the_top": "Mo, 2.5 Å from the guest", "at_the_end": {"neighbours": {"Mo": {"count": 6, "shortest_Å": 2.52, "mean_Å": 2.75}, "N": {"count": 2, "shortest_Å": 1.79, "mean_Å": 1.94}}, "charge_e": 0.78, "volume_Å³": 12.4, "moment_μB": 0.0}, "jump_Å": 1.91, "neighbours_left_behind": 4, "other_atoms_that_moved_over_1_Å": ["Mo 1.1"], "band": [[0.0, 0.0], [0.0, 0.39], [0.0, 0.21], [0.5, 0.24], [1.0, 0.72], [1.4, 1.33], [1.6], [1.9, 1.22]], "other_bands'_tops_eV": ["1.69 (unfinished)", "2.98 (unfinished)", "3.19 (unfinished)"], "moved_with_spin": false, "rise_in_the_cell's_pressure_from_start_to_top_GPa": -0.24}}, {"cell": 1, "solution_energy_eV": {"r²SCAN": 0.35, "PBEsol": -0.25, "RPBE": 0.48}, "barrier_eV": {"r²SCAN": 1.79, "PBEsol": 1.67, "RPBE": 1.59}, "top_over_the_element_eV": {"r²SCAN": 2.14, "RPBE": 2.07}, "end_over_start_eV": {"r²SCAN": 1.67, "PBEsol": 1.54, "RPBE": 1.46}, "log10_of_the_hop's_rate_per_s": {"100 °C": {"r²SCAN": -11.3, "PBEsol": -9.7, "RPBE": -8.5, "spread": 2.8}, "400 °C": {"r²SCAN": -0.3, "PBEsol": 0.6, "RPBE": 1.3, "spread": 1.6}}, "in_r²SCAN": {"start's_distance_from_the_void_Å": 3.8, "at_the_start": {"neighbours": {"Mo": {"count": 6, "shortest_Å": 2.59, "mean_Å": 2.75}, "N": {"count": 1, "shortest_Å": 2.07, "mean_Å": 2.07}}, "charge_e": 0.01, "volume_Å³": 17.7, "moment_μB": 0.0}, "host_atoms_displaced_over_1_Å_at_the_start": {"N": 1}, "rise_in_the_cell's_pressure_on_insertion_GPa": 0.82, "estimated_change_at_a_relaxed_volume_eV": {"solution_energy": -0.01, "barrier": -0.03}, "at_the_top": {"neighbours": {"Mo": {"count": 6, "shortest_Å": 2.48, "mean_Å": 2.8}, "N": {"count": 2, "shortest_Å": 1.95, "mean_Å": 2.05}}, "charge_e": 0.61, "volume_Å³": 14.7, "moment_μB": 0.0}, "moving_most_across_the_top": "the guest", "at_the_end": {"neighbours": {"Mo": {"count": 6, "shortest_Å": 2.52, "mean_Å": 2.79}, "N": {"count": 3, "shortest_Å": 1.99, "mean_Å": 2.14}}, "charge_e": 0.63, "volume_Å³": 14.4, "moment_μB": 0.0}, "jump_Å": 2.8, "neighbours_left_behind": 4, "other_atoms_that_moved_over_1_Å": [], "band": [[0.0, 0.0], [0.3, 0.15], [0.9, 0.66], [1.4, 0.77], [1.9, 1.21], [2.4, 1.71], [2.8, 1.59]], "other_bands'_tops_eV": ["1.71", "1.81", "2.03", "4.51 (unfinished)"], "moved_with_spin": false, "rise_in_the_cell's_pressure_from_start_to_top_GPa": 0.72}}, {"cell": 2, "solution_energy_eV": {"PBEsol": 0.61, "RPBE": 1.15}, "barrier_eV": {"PBEsol": 1.2, "RPBE": 0.98}, "top_over_the_element_eV": {"PBEsol": 1.81, "RPBE": 2.14}, "end_over_start_eV": {"PBEsol": 1.02, "RPBE": 0.86}, "log10_of_the_hop's_rate_per_s": {"100 °C": {"r²SCAN": -2.8, "PBEsol": -3.3, "RPBE": -0.4, "spread": 2.9}, "400 °C": {"r²SCAN": 4.4, "PBEsol": 4.2, "RPBE": 5.8, "spread": 1.6}}, "host_settled_by_eV": {"r²SCAN": 0.25}, "in_r²SCAN": {"start's_distance_from_the_void_Å": 0.8, "at_the_start": {"neighbours": {"Mo": {"count": 6, "shortest_Å": 2.56, "mean_Å": 2.7}, "N": {"count": 2, "shortest_Å": 2.08, "mean_Å": 2.19}}, "charge_e": 0.26, "volume_Å³": 14.7, "moment_μB": 0.0}, "host_atoms_displaced_over_1_Å_at_the_start": {"N": 1}, "estimated_change_at_a_relaxed_volume_eV": {"solution_energy": -0.03, "barrier": -0.12}, "at_the_top": {"neighbours": {"Mo": {"count": 5, "shortest_Å": 2.44, "mean_Å": 2.56}, "N": {"count": 2, "shortest_Å": 1.98, "mean_Å": 2.14}}, "charge_e": 0.26, "volume_Å³": 15.1, "moment_μB": 0.0, "cell's_moment_μB": 0.5}, "moving_most_across_the_top": "N, 2.7 Å from the guest", "at_the_end": {"neighbours": {"Mo": {"count": 7, "shortest_Å": 2.46, "mean_Å": 2.68}, "N": {"count": 1, "shortest_Å": 1.98, "mean_Å": 1.98}}, "charge_e": 0.02, "volume_Å³": 15.5, "moment_μB": 0.0}, "jump_Å": 1.88, "neighbours_left_behind": 4, "other_atoms_that_moved_over_1_Å": ["N 1.3"], "band": [[0.0, 0.0], [0.3, 0.21], [0.9, 0.91], [1.4, 1.02], [1.5, 1.15], [1.6, 1.27], [1.7, 1.11], [1.9, 1.03]], "other_bands'_tops_eV": ["1.95 (unfinished)", "2.79 (unfinished)", "2.56 (unfinished)"], "moved_with_spin": false, "rise_in_the_cell's_pressure_from_start_to_top_GPa": 1.57}}, {"cell": 2, "barrier_eV": {"PBEsol": 2.06, "RPBE": 1.69}, "end_over_start_eV": {"PBEsol": 0.06, "RPBE": 0.08}, "log10_of_the_hop's_rate_per_s": {"100 °C": {"r²SCAN": -14.8, "PBEsol": -15.0, "RPBE": -9.9, "spread": 5.1}, "400 °C": {"r²SCAN": -2.2, "PBEsol": -2.3, "RPBE": 0.5, "spread": 2.8}}, "in_r²SCAN": {"start's_distance_from_the_void_Å": 1.8, "at_the_start": {"neighbours": {"Mo": {"count": 6, "shortest_Å": 2.42, "mean_Å": 2.6}}, "charge_e": -0.41, "volume_Å³": 17.6, "moment_μB": 0.0}, "host_atoms_displaced_over_1_Å_at_the_start": {"Mo": 1, "N": 2}, "estimated_change_at_a_relaxed_volume_eV": {"barrier": -0.08}, "at_the_top": {"neighbours": {"Mo": {"count": 6, "shortest_Å": 2.44, "mean_Å": 2.75}, "N": {"count": 2, "shortest_Å": 2.09, "mean_Å": 2.13}}, "charge_e": 0.47, "volume_Å³": 14.1, "moment_μB": 0.0, "cell's_moment_μB": 0.5}, "moving_most_across_the_top": "the guest", "at_the_end": {"neighbours": {"Mo": {"count": 7, "shortest_Å": 2.59, "mean_Å": 2.8}, "N": {"count": 2, "shortest_Å": 2.07, "mean_Å": 2.13}}, "charge_e": 0.34, "volume_Å³": 14.3, "moment_μB": 0.0, "cell's_moment_μB": 0.5}, "jump_Å": 4.07, "neighbours_left_behind": 4, "other_atoms_that_moved_over_1_Å": ["N 1.8", "Mo 1.2", "Mo 1.0"], "band": [[0.0, 0.0], [0.1, 0.41], [0.1, 0.51], [0.3, 0.5], [0.3, 0.58], [0.6, 1.5], [1.5, 2.03], [2.9, 0.94], [3.3, 0.62], [4.0, 0.24], [4.1, 0.3]], "band's_warnings": ["neb_end_point"], "other_bands'_tops_eV": ["1.95 (to no well)", "2.33 (unfinished)", "2.48 (unfinished)", "3.99 (unfinished)"], "moved_with_spin": false, "rise_in_the_cell's_pressure_from_start_to_top_GPa": 1.37}}, {"cell": 3, "solution_energy_eV": {"r²SCAN": 0.6, "PBEsol": 0.25, "RPBE": 0.88}, "end_over_start_eV": {"PBEsol": 1.43, "RPBE": 1.32}, "log10_of_the_hop's_rate_per_s": {"100 °C": {"r²SCAN": -17.5, "PBEsol": -16.7, "RPBE": -12.5, "spread": 5.0}, "400 °C": {"r²SCAN": -3.7, "PBEsol": -3.3, "RPBE": -0.9, "spread": 2.8}}, "host_settled_in_another_run_by_eV": {"r²SCAN": 0.31}, "in_r²SCAN": {"start's_distance_from_the_void_Å": 2.0, "at_the_start": {"neighbours": {"Mo": {"count": 6, "shortest_Å": 2.62, "mean_Å": 2.97}, "N": {"count": 2, "shortest_Å": 1.94, "mean_Å": 1.95}}, "charge_e": 0.69, "volume_Å³": 14.8, "moment_μB": 0.0, "cell's_moment_μB": 0.3}, "host_atoms_displaced_over_1_Å_at_the_start": {"Mo": 2, "N": 2}, "rise_in_the_cell's_pressure_on_insertion_GPa": 1.61, "estimated_change_at_a_relaxed_volume_eV": {"solution_energy": -0.09, "barrier": -0.14}, "at_the_top": {"neighbours": {"Mo": {"count": 6, "shortest_Å": 2.55, "mean_Å": 2.68}, "N": {"count": 1, "shortest_Å": 2.28, "mean_Å": 2.28}}, "charge_e": -0.01, "volume_Å³": 17.3, "moment_μB": 0.0, "atoms_near": "N 0.04 0.67 -2.17; Mo -0.61 -2.47 -0.22; Mo 1.17 1.76 1.52; Mo -1.91 0.41 -1.83; N -1.52 2.13 -0.72; Mo 0.73 -1.31 -2.27; Mo 0.82 -1.79 1.91; Mo 2.00 0.93 -1.70; N 2.45 -1.38 0.68; N 1.36 0.06 2.59; N -1.21 -1.75 -2.08; N 2.67 1.48 0.10; N -3.05 -0.44 -0.40; N -0.77 2.17 2.10; Mo 0.04 2.86 -1.98"}, "moving_most_across_the_top": "N, 2.3 Å from the guest", "at_the_end": {"neighbours": {"Mo": {"count": 6, "shortest_Å": 2.6, "mean_Å": 2.65}}, "charge_e": -0.25, "volume_Å³": 18.1, "moment_μB": 0.0}, "jump_Å": 2.24, "neighbours_left_behind": 4, "other_atoms_that_moved_over_1_Å": ["N 1.6", "Mo 1.4", "N 1.1"], "band": [[0.0, 0.0], [0.1, 0.43], [0.6, 1.18], [1.4, 1.85], [1.8, 1.55], [1.8, 1.64], [1.9, 1.61], [1.9, 1.82], [2.2, 2.31], [2.2, 1.87], [2.2, 1.63]], "other_bands'_tops_eV": ["3.46", "3.51", "2.98 (unfinished)", "3.74 (unfinished)", "4.57 (unfinished)", "3.04 (unfinished)"], "moved_with_spin": false, "rise_in_the_cell's_pressure_from_start_to_top_GPa": 1.35}}, {"cell": 3, "solution_energy_eV": {"r²SCAN": 2.04, "PBEsol": 1.59, "RPBE": 2.09}, "barrier_eV": {"r²SCAN": 0.71, "PBEsol": 0.53, "RPBE": 0.71}, "top_over_the_element_eV": {"r²SCAN": 2.75, "PBEsol": 2.12, "RPBE": 2.8}, "end_over_start_eV": {"r²SCAN": -0.66, "PBEsol": -0.44, "RPBE": -0.69}, "log10_of_the_hop's_rate_per_s": {"100 °C": {"r²SCAN": 3.3, "PBEsol": 5.7, "RPBE": 3.3, "spread": 2.4}, "400 °C": {"r²SCAN": 7.9, "PBEsol": 9.2, "RPBE": 7.8, "spread": 1.4}}, "host_settled_by_eV": {"r²SCAN": 0.12}, "in_r²SCAN": {"start's_distance_from_the_void_Å": 0.7, "at_the_start": {"neighbours": {"Mo": {"count": 6, "shortest_Å": 2.52, "mean_Å": 2.74}, "N": {"count": 1, "shortest_Å": 1.95, "mean_Å": 1.95}}, "charge_e": 0.33, "volume_Å³": 14.1, "moment_μB": 0.0}, "host_atoms_displaced_over_1_Å_at_the_start": {"N": 2}, "rise_in_the_cell's_pressure_on_insertion_GPa": 1.68, "estimated_change_at_a_relaxed_volume_eV": {"solution_energy": -0.09, "barrier": 0.08}, "at_the_top": {"neighbours": {"Mo": {"count": 7, "shortest_Å": 2.57, "mean_Å": 2.67}, "N": {"count": 2, "shortest_Å": 2.18, "mean_Å": 2.21}}, "charge_e": 0.19, "volume_Å³": 13.2, "moment_μB": 0.0}, "moving_most_across_the_top": "N, 3.1 Å from the guest", "at_the_end": {"neighbours": {"Mo": {"count": 5, "shortest_Å": 2.43, "mean_Å": 2.57}, "N": {"count": 1, "shortest_Å": 1.94, "mean_Å": 1.94}}, "charge_e": 0.32, "volume_Å³": 14.7, "moment_μB": 0.0}, "jump_Å": 2.72, "neighbours_left_behind": 6, "other_atoms_that_moved_over_1_Å": ["N 1.6"], "band": [[0.0, 0.0], [0.5, 0.51], [0.8, 0.73], [0.9, 0.65], [0.9, 0.37], [0.9, 0.37], [0.9, 0.31], [1.1, 0.21], [1.2, 0.43], [2.1, 0.29], [2.7, -0.32]], "other_bands'_tops_eV": ["1.31 (unfinished)", "1.70 (unfinished)", "1.75 (unfinished)", "1.98 (unfinished)", "1.99 (unfinished)"], "moved_with_spin": false, "rise_in_the_cell's_pressure_from_start_to_top_GPa": -1.29}}], "run_times": ["a search for paths on the learned potential PET-MAD-S 1.6 (113 atoms): 3,923 s on 16 vCPUs (AMD EPYC).", "r²SCAN relaxations and elastic bands in our DFT code, for a guest in a void, 14 runs (113 atoms): 29 to 211 s each on one H100.", "searches for saddles and their ends with a learned potential, and not DFT, 6 runs (113 atoms): 61 to 231 s each on one shared H100.", "searches for lower electronic states, and single points in r²SCAN, PBEsol and RPBE, in our DFT code, 9 runs (112 to 113 atoms): 35 to 140 s each on one H100.", "a search for paths on the learned potential PET-MAD-S 1.6, 2 runs (113 atoms): 2,163 to 2,956 s each on 4 vCPUs (AMD EPYC).", "r²SCAN relaxation of an element's crystal in our DFT code (2 atoms): 7 s on 8 vCPUs (AMD EPYC).", "PBEsol relaxation of an element's crystal in our DFT code (2 atoms): 6 s on 8 vCPUs (AMD EPYC).", "RPBE relaxation of an element's crystal in our DFT code (2 atoms): 7 s on 8 vCPUs (AMD EPYC).", "searches for lower electronic states, and single points in r²SCAN, PBEsol and RPBE, in our DFT code, 2 runs (112 atoms): 28 to 36 s each on one H200."]}